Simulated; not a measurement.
{"material": "amorphous SiO₂/largely crystalline HfO₂ with an oxide layer of 75% Y and 25% Li", "family": "dipole layers between amorphous silica and largely crystalline hafnia", "design": {"dopant": "Li", "codopant": "Y", "share": 75}, "added_cations_1e14_per_cm2": {"Li": 1.81, "Y": 5.44}, "method": "Learned potentials made this structure. NEP89 quenched the two films, and PET-MAD relaxed them, and then, with every mass set to 25 u, melted the middle of the stack at 5000 K, held it at 3200 K for 4.5 ps, cooled it to 1400 K in 9 ps and then to 100 K, and relaxed it. r²SCAN at 500 eV (PAW, Γ point, dipole correction) then relaxed it for up to 12 steps, towards 0.12 eV/Å. Atoms tagged 0 stayed where the potentials put them, and those tagged 2 moved as one body. The undoped stacks' and crystalline oxides' values were calculated beforehand in the DFT code, with the same PAW files. A threshold shift is the vacuum step of a blank, which is the same stack with a layer of HfO₂, less this stack's.", "check_against_measurements": "This method missed its check: for six elements, differences between mean shifts were 0.32 V off, where 0.25 was allowed and predicting no change gives 0.44. That supports a large change's direction, and not its size. The other quantities are unchecked. No measured shift was compared for Li. Measured with Y alone, in other stacks: −0.14 V for 0.1 nm of its oxide, and −0.22 V for 0.7 nm (Zheng et al., IEEE Transactions on Electron Devices, 2022).", "limits": "There is no silicon channel, gate metal or fixed charge, and the layer was put at the interface by hand. The potentials have no explicit long-range electrostatics. PET-MAD's energies favour large dipoles more than r²SCAN's do, so it probably exaggerates differences between layers. The slab's free faces can set its gap. The melt's height is fixed by an assumed volume for each oxide, which the added thickness mostly repeats.", "note": "This is one small glass. Its step scatters from glass to glass by 0.6 to 1.2 V, depending on the layer, so only the mean of many is a prediction. A state's shares are as the DFT code divides it among the atoms, and another division would give other shares.", "zero_of_the_shifts": "The blank only adds HfO₂ to HfO₂, which should shift nothing, yet its vacuum step lies 0.26 ± 0.05 V from that of the stack with no layer, for an unknown cause. So the zero of these shifts is unsure by about that much, and those from the blank were mostly more negative than the measured ones.", "threshold_shift_of_all_cells_V": {"mean": -0.529, "standard_error": 0.073, "cells": 128, "mean_from_the_stack_with_no_layer": -0.265}, "r2SCAN": {"vacuum_step_hafnia_less_silica_eV": -1.069, "slab_gap_eV": 3.997, "highest_filled_state_shares": {"O": 0.93, "Si": 0.02, "Hf": 0.01, "Y": 0.03, "Li": 0.01}, "lowest_empty_state_shares": {"O": 0.39, "Si": 0.0, "Hf": 0.61, "Y": 0.0, "Li": 0.0}, "threshold_shift_V": -0.539, "largest_force_left_eV_per_angstrom": 0.177, "dopants": {"Li": {"effective_coordination_number": 2.61, "oxygen_bond_angstrom": 1.919, "share_of_its_oxygens_on_Si": 0.5, "share_of_its_oxygens_on_Hf": 0.33}, "Y": {"effective_coordination_number": 4.62, "oxygen_bond_angstrom": 2.247, "share_of_its_oxygens_on_Si": 0.71, "share_of_its_oxygens_on_Hf": 0.29}}, "Si_O_Si_bridges": 40, "oxygens_on_one_Si": 16, "O_O_bonds": 0}, "structure_from_the_learned_potentials": {"cell_angstrom": [10.5, 10.5, 29.0], "elements": "O O O Si O Si O Si O O O Si Si O Si O Si O O Si O O O Si Si O O O Si Si O Si O Si O Si O Si O Si O O Si O Si O O O O Si O O O O O O O O O O Si O Si O Si O O O O O Si O Hf Hf O Hf O O O O O O Hf O Hf Hf O Hf O Hf O O O O O Hf Hf Hf O O Hf O Hf O O O O Hf Hf O O O Hf O O O Hf O O Hf O O O Hf O O O O O O Hf O Hf O O O Hf O O Hf O O Hf O O Y O Y O O Y O Li O O Y O Y Y O O Li", "tags": "111010011010001111101001000000111001010101100100101101010011110010001110222112122122121111221112111212121121212122121122212221212111212212121221111111111111111111", "positions_angstrom": [[2.711, 5.754, 10.22], [7.964, 2.427, 12.395], [4.521, 0.542, 10.033], [3.048, 6.274, 8.643], [5.822, 7.774, 16.019], [3.704, 4.766, 6.178], [3.866, 1.414, 7.688], [4.103, 0.915, 11.595], [10.39, 0.844, 11.83], [5.513, 8.206, 5.563], [9.397, 7.105, 10.512], [8.765, 9.824, 6.496], [5.03, 0.634, 8.505], [2.208, 0.648, 5.739], [2.729, 8.861, 11.729], [7.55, 7.286, 12.349], [5.672, 7.157, 9.236], [8.328, 9.597, 11.472], [8.568, 1.369, 9.982], [8.962, 6.721, 6.687], [5.336, 5.936, 10.319], [8.94, 5.704, 7.967], [10.147, 10.12, 5.651], [4.034, 6.029, 11.347], [7.987, 1.631, 8.482], [7.657, 6.452, 5.716], [0.04, 3.918, 9.124], [5.44, 9.821, 7.614], [5.764, 9.775, 6.006], [8.961, 4.293, 8.763], [3.884, 9.923, 12.222], [8.144, 7.954, 10.966], [1.259, 1.205, 9.682], [3.611, 1.467, 6.088], [2.461, 5.691, 5.575], [5.187, 9.154, 15.219], [8.666, 0.412, 7.686], [8.12, 3.865, 11.784], [1.766, 6.825, 7.822], [1.139, 10.112, 9.336], [6.324, 6.992, 7.76], [8.117, 4.254, 10.193], [0.945, 5.902, 16.263], [6.371, 1.542, 8.555], [6.106, 6.777, 6.155], [1.543, 8.663, 12.754], [8.414, 3.063, 7.833], [5.112, 5.533, 5.752], [2.196, 9.237, 10.216], [1.471, 6.856, 6.213], [6.756, 8.094, 10.028], [10.142, 9.687, 9.767], [4.819, 0.511, 5.411], [4.11, 5.317, 12.757], [8.879, 8.308, 7.092], [9.225, 5.028, 12.402], [3.632, 4.993, 7.798], [3.628, 3.132, 5.765], [3.812, 7.618, 11.65], [0.788, 3.343, 11.563], [9.352, 0.178, 10.74], [1.753, 9.245, 17.928], [1.202, 9.896, 6.158], [1.726, 8.403, 5.678], [7.986, 5.928, 13.119], [1.096, 9.805, 7.762], [4.09, 7.516, 8.841], [7.354, 10.024, 5.679], [6.916, 4.724, 12.646], [2.631, 1.567, 11.786], [1.137, 1.842, 11.216], [10.402, 6.494, 5.945], [4.085, 9.394, 23.155], [9.342, 9.389, 23.167], [5.232, 0.641, 23.589], [3.088, 9.361, 19.48], [4.155, 6.035, 17.54], [0.306, 2.389, 21.77], [6.274, 9.341, 13.999], [5.558, 5.893, 21.77], [5.228, 4.144, 23.584], [4.161, 7.495, 19.697], [4.082, 5.891, 23.154], [8.088, 2.389, 21.584], [5.583, 0.545, 17.934], [1.423, 0.641, 22.052], [0.322, 7.426, 16.16], [0.254, 7.826, 18.438], [7.219, 0.655, 19.754], [8.153, 5.969, 19.424], [0.309, 9.391, 21.772], [8.083, 5.893, 21.583], [4.31, 0.611, 19.654], [6.691, 5.776, 17.985], [7.433, 1.772, 14.955], [1.418, 7.64, 22.048], [5.456, 4.118, 17.664], [3.182, 2.322, 19.417], [4.472, 2.247, 17.767], [2.792, 0.646, 23.528], [0.722, 0.585, 17.808], [10.485, 7.636, 23.582], [2.999, 5.863, 19.368], [5.228, 7.642, 23.585], [1.721, 0.611, 19.836], [9.702, 2.075, 18.159], [8.046, 0.642, 23.545], [5.538, 7.549, 18.149], [4.083, 2.391, 23.157], [0.864, 0.428, 15.924], [2.831, 5.888, 21.565], [0.011, 4.585, 16.4], [1.419, 4.139, 22.05], [2.837, 9.402, 21.567], [1.658, 4.137, 19.88], [5.563, 9.394, 21.775], [8.089, 2.588, 19.438], [6.914, 4.144, 19.967], [2.788, 4.142, 23.523], [9.34, 2.387, 23.167], [0.303, 5.888, 21.767], [9.444, 7.655, 19.998], [8.043, 7.642, 23.54], [6.674, 4.142, 22.066], [10.485, 4.138, 23.584], [4.487, 9.297, 18.028], [2.836, 2.389, 21.566], [9.015, 6.855, 17.774], [2.789, 7.643, 23.517], [2.147, 5.792, 15.256], [8.162, 9.252, 19.48], [6.842, 7.643, 19.883], [9.337, 5.887, 23.166], [1.806, 2.383, 17.906], [8.042, 4.14, 23.54], [8.092, 9.399, 21.584], [0.425, 3.826, 18.221], [10.489, 0.638, 23.587], [6.966, 2.569, 17.783], [6.678, 0.642, 22.069], [5.246, 0.069, 16.018], [5.562, 2.391, 21.776], [6.673, 7.642, 22.067], [1.663, 7.612, 19.929], [9.301, 9.314, 14.706], [6.057, 2.985, 13.914], [3.737, 8.507, 14.829], [4.181, 6.175, 15.032], [1.378, 5.92, 17.939], [5.197, 1.687, 12.438], [8.006, 0.219, 13.672], [7.05, 9.214, 17.814], [5.395, 8.714, 12.454], [5.272, 4.272, 15.669], [9.754, 9.677, 18.323], [0.393, 5.258, 10.754], [9.368, 4.311, 19.379], [8.242, 7.858, 15.936], [1.089, 9.111, 14.832], [4.163, 4.181, 19.357], [8.098, 6.151, 14.663], [8.313, 2.287, 16.435]]}, "structure_after_r2SCAN": {"cell_angstrom": [10.5, 10.5, 29.0], "elements": "O O O Si O Si O Si O O O Si Si O Si O Si O O Si O O O Si Si O O O Si Si O Si O Si O Si O Si O Si O O Si O Si O O O O Si O O O O O O O O O O Si O Si O Si O O O O O Si O Hf Hf O Hf O O O O O O Hf O Hf Hf O Hf O Hf O O O O O Hf Hf Hf O O Hf O Hf O O O O Hf Hf O O O Hf O O O Hf O O Hf O O O Hf O O O O O O Hf O Hf O O O Hf O O Hf O O Hf O O Y O Y O O Y O Li O O Y O Y Y O O Li", "tags": "111010011010001111101001000000111001010101100100101101010011110010001110222112122122121111221112111212121121212122121122212221212111212212121221111111111111111111", "positions_angstrom": [[2.666, 5.73, 10.183], [8.118, 2.338, 12.249], [4.503, 0.459, 10.008], [3.048, 6.274, 8.643], [5.209, 7.924, 15.762], [3.704, 4.766, 6.178], [3.866, 1.414, 7.688], [4.042, 0.842, 11.538], [10.465, 0.811, 11.818], [5.513, 8.206, 5.563], [9.31, 7.11, 10.545], [8.765, 9.824, 6.496], [5.03, 0.634, 8.505], [2.208, 0.648, 5.739], [2.566, 8.785, 11.675], [7.395, 7.273, 12.302], [5.658, 7.16, 9.226], [8.267, 9.621, 11.448], [8.598, 1.362, 9.959], [8.962, 6.721, 6.687], [5.298, 5.948, 10.32], [8.94, 5.704, 7.967], [10.147, 10.12, 5.651], [3.956, 5.974, 11.295], [7.987, 1.631, 8.482], [7.657, 6.452, 5.716], [0.04, 3.918, 9.124], [5.44, 9.821, 7.614], [5.764, 9.775, 6.006], [8.961, 4.293, 8.763], [3.691, 9.882, 12.151], [8.073, 7.99, 10.977], [1.304, 1.19, 9.681], [3.611, 1.467, 6.088], [2.461, 5.691, 5.575], [4.623, 9.308, 14.935], [8.666, 0.412, 7.686], [8.079, 3.815, 11.78], [1.766, 6.825, 7.822], [1.121, 10.103, 9.328], [6.324, 6.992, 7.76], [8.145, 4.278, 10.2], [0.308, 6.096, 15.849], [6.371, 1.542, 8.555], [6.106, 6.777, 6.155], [1.262, 8.575, 12.531], [8.414, 3.063, 7.833], [5.112, 5.533, 5.752], [2.184, 9.159, 10.123], [1.471, 6.856, 6.213], [6.682, 8.139, 10.029], [10.132, 9.696, 9.784], [4.819, 0.511, 5.411], [3.995, 5.135, 12.643], [8.879, 8.308, 7.092], [9.068, 5.027, 12.481], [3.632, 4.993, 7.798], [3.628, 3.132, 5.765], [3.667, 7.526, 11.728], [0.76, 3.352, 11.566], [9.348, 0.183, 10.774], [1.114, 9.456, 17.542], [1.202, 9.896, 6.158], [1.726, 8.403, 5.678], [7.726, 5.871, 13.067], [1.096, 9.805, 7.762], [4.09, 7.516, 8.841], [7.354, 10.024, 5.679], [6.756, 4.614, 12.493], [2.673, 1.679, 11.755], [1.141, 1.862, 11.197], [10.402, 6.494, 5.945], [3.429, 9.596, 22.76], [8.686, 9.591, 22.772], [4.576, 0.843, 23.194], [2.438, 9.566, 19.092], [3.486, 6.282, 17.228], [-0.35, 2.591, 21.376], [5.85, 9.348, 13.831], [4.901, 6.095, 21.375], [4.572, 4.346, 23.189], [3.51, 7.722, 19.37], [3.425, 6.092, 22.759], [7.432, 2.591, 21.189], [4.969, 0.739, 17.598], [0.767, 0.843, 21.658], [-0.299, 7.625, 15.754], [-0.383, 8.055, 18.021], [6.574, 0.86, 19.371], [7.542, 6.202, 19.034], [-0.348, 9.593, 21.377], [7.427, 6.094, 21.188], [3.659, 0.802, 19.293], [6.04, 6.011, 17.67], [6.752, 2.225, 14.674], [0.762, 7.842, 21.654], [4.872, 4.305, 17.464], [2.533, 2.521, 19.038], [3.864, 2.449, 17.444], [2.136, 0.848, 23.133], [0.102, 0.805, 17.402], [9.829, 7.837, 23.187], [2.329, 6.092, 18.993], [4.571, 7.843, 23.191], [1.069, 0.828, 19.443], [9.083, 2.292, 17.767], [7.39, 0.843, 23.151], [4.902, 7.771, 17.85], [3.426, 2.592, 22.762], [0.312, 0.658, 15.534], [2.175, 6.089, 21.17], [-0.616, 4.769, 15.996], [0.763, 4.341, 21.655], [2.18, 9.604, 21.172], [0.993, 4.355, 19.487], [4.907, 9.596, 21.38], [7.478, 2.787, 19.052], [6.247, 4.318, 19.555], [2.132, 4.344, 23.128], [8.684, 2.588, 22.772], [-0.353, 6.09, 21.372], [8.831, 7.862, 19.62], [7.386, 7.844, 23.145], [6.017, 4.344, 21.671], [9.829, 4.34, 23.19], [3.837, 9.509, 17.646], [2.179, 2.591, 21.171], [8.324, 7.17, 17.394], [2.133, 7.845, 23.123], [1.522, 5.952, 14.851], [7.548, 9.46, 19.092], [6.217, 7.868, 19.52], [8.681, 6.089, 22.771], [1.186, 2.599, 17.51], [7.386, 4.342, 23.145], [7.436, 9.601, 21.189], [-0.201, 4.036, 17.82], [9.833, 0.84, 23.192], [6.36, 2.78, 17.422], [6.021, 0.844, 21.674], [4.707, 0.267, 15.652], [4.906, 2.593, 21.381], [6.016, 7.844, 21.672], [1.006, 7.808, 19.526], [8.678, 9.602, 14.392], [5.268, 3.33, 13.729], [3.174, 8.683, 14.582], [3.567, 6.398, 14.88], [0.728, 6.128, 17.528], [5.218, 1.535, 12.363], [7.288, 0.615, 13.452], [6.397, 9.459, 17.464], [5.298, 8.611, 12.227], [4.636, 4.5, 15.479], [9.129, 9.919, 17.949], [0.29, 5.265, 10.801], [8.715, 4.535, 18.946], [7.552, 8.11, 15.501], [0.382, 9.363, 14.409], [3.498, 4.395, 19.034], [7.58, 6.14, 14.599], [7.751, 2.738, 16.069]]}, "run_times": ["melt and quench of 2 cells with the learned potential PET-MAD, 64 runs (162 atoms): 1,920 to 5,790 s each on 4 vCPUs (AMD EPYC, Intel Xeon).", "r²SCAN relaxation, 128 runs (162 atoms): 92 to 1,271 s each on 16 vCPUs (AMD EPYC, Intel Xeon).", "HSE06 single point, 4 runs (162 atoms): 438 to 804 s each on 16 vCPUs (AMD EPYC, Intel Xeon)."]}